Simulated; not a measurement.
{"formula": "Rh3CuB2", "space_group": "C2/m", "property": "optical response and colour of a metal", "method": {"name": "r²SCAN", "program": "dft", "known_error": "In our tests on 21 metals, its reflectance near 633 nm missed the measured one by 4 percentage points in the median, but by 19 to 28 in copper, TiN and AuAl₂, and in an earlier test by 38 in VN."}, "notes": ["The spectrum is that of independent particles, without local fields or spin–orbit coupling. The free electrons' damping isn't calculated, but taken as 0.1 eV. The transitions between bands are smeared by 0.1 eV, and their lifetimes, which would smooth peaks and dips, are left out.", "A reflectance is a flat surface's at normal incidence, and the colour is that of its mirror reflection in daylight. They and ε are means over polarisations. The film is free-standing and has that mean ε, and the sunlight is AM1.5G. The sphere is far smaller than the wavelength, and a value for a range is a mean over photon energy.", "The lowest plasmon is taken as the first energy at which ε₁ rises through zero with an ε₂ under 2, or under 5 if that zero is sharp. The strongest peak of energy loss can lie far higher. Over 8 eV ε₁ often grazes zero, so the plasmon can be many eV wide, and another zero could have counted. Its energy hasn't been tested against measurement."], "structure": {"cell": {"a": 10.657, "b": 2.824, "c": 8.889, "beta": 100.86}, "sites": [["Rh", "4i", 0.0089, 0, 0.1675], ["Rh", "4i", 0.1198, 0, 0.4679], ["Rh", "4i", 0.2905, 0, 0.2539], ["Cu", "4i", 0.3396, 0, 0.9743], ["B", "4i", 0.3484, 0, 0.7125], ["B", "4i", 0.4819, 0, 0.3507]], "relaxed_in": "r²SCAN", "starting_structure": "a calculated one, made by putting other elements into a structure from the Materials Project or the Crystallography Open Database and relaxing it with the learned potential PET-OMat"}, "values": {"unscreened_plasma_energy_of_free_electrons_eV": 4.46, "least_unscreened_plasma_energy_over_polarisations_eV": 3.13, "polarisation_of_plasmon_and_onset": "in the direction in which the crystal conducts best", "lowest_plasmon_eV": 15.95, "interband_onset_eV": null, "reflectance_percent": {"450 nm": 48, "550 nm": 55, "633 nm": 58, "650 nm": 58}, "permittivity_at_633_nm": {"ε1": -2.9, "ε2": 22}, "interband_ε2": {"0.5 eV": 65, "0.75 eV": 43, "1 eV": 31, "1.25 eV": 31, "1.5 eV": 27, "2 eV": 21, "3 eV": 13, "5 eV": 8.5}, "plasmonic_quality_−ε1/ε2_at_633_nm": 0.13, "colour_CIELAB": {"L*": 79, "a*": 0, "b*": 6, "C*": 6}, "sunlight_absorbed_by_an_opaque_piece_percent": 40, "daylight_through_a_10_nm_film_percent": 24, "width_of_hyperbolic_range_eV": 0.0, "absorption_of_a_small_sphere_in_water_um2_per_um3": {"400 to 700 nm": 16, "700 to 1350 nm": 5.0}, "mean_interband_ε2_from_800_to_2500_nm": 37}, "ground_state": {"method": "r²SCAN", "program": "dft", "energy_above_hull_meV_per_atom": 72, "magnetic_order": "none"}, "notes_on_the_results": {"notes": ["The free electrons' plasma energy is 4.46 eV (5.7 along b, 4.1 at 39° from c and 3.1 at 50° from a). The plasmon is given for light polarised in the direction in which the crystal conducts best. That polarisation's ε₁ first rises through zero at 5.61 eV, but with an ε₂ of 6.7 that is too damped to count as a plasmon. The lowest zero that is sharp, or has little loss, is the plasmon at 15.95 eV.", "For light polarised in the direction in which the crystal conducts best, the ε₂ of the transitions between bands is already over 1 at 0.3 eV, the lowest energy that is looked at, so no onset is given. A clear window, in which it stays under 1 just above the plasmon, is looked for only where the plasmon lies under 5 eV.", "At 633 nm, depending on the polarisation, the reflectance runs from 56 to 60%, a contrast of 4 points.", "The absorption of a small sphere of it in water has no strong, clear peak between 0.5 and 5 eV, but rises to 56 μm² per μm³ by 5 eV. The sphere's plasmon needs ε₁ near −3.5 and a small ε₂.", "From 2.67 eV to 5.89 eV, ε₁ is negative for one polarisation and positive for another, and that is the widest of several such stretches. But to count as hyperbolic it has to be larger in size than ε₂ in both, and no such range is 0.05 eV wide. Within that stretch it comes nearest at 3.92 eV, where ε is −1.5 + 10i along b and 1.5 + 9.7i at 46° from a."]}, "run_times": {"this_property": ["r²SCAN single point with independent-particle optics (12 atoms, 540 k-points, 153 bands, k·p interpolation between the k-points): 2.1 min on 16 vCPUs (Intel Xeon)."]}}